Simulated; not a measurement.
{"series": "Ions by the loss of Br from InBr₃₋ₙIₙ, in the gas", "what_changes": "the number of Br ligands that I replaces, n", "about": "These values are gathered from the members' own records, and the series may have further members that aren't given here. A pair of members is compared in the methods that have both. The methods disagree on it if two put it in opposite orders, each by more than any stated margin, and it's otherwise too close to tell if one is within that margin. Signs are counted likewise. A percentage is null where the mean size is within the margin. Agreement between methods doesn't show that they're right.", "quantities": [{"quantity": "the threshold at 0 K of dissociative attachment, with the electron on what is lost, in eV", "methods_and_checks": ["A threshold is the least energy that an electron has to bring for the parts at rest, with no barrier or resonance calculated, and a negative one means that the step gives out energy. Single points in PySCF, in a triple-zeta basis with diffuse functions (quadruple zeta for CCSD(T)), on ωB97X-D3(BJ) structures, with a shared spin–orbit shift and, unless the value is vertical, zero-point energy. A member may never have been made. Each ion has the lowest form that any start reached. Other isomers weren't searched for, and may lie lower. Thresholds of attachment aren't checked against measurements."], "members": [{"member": "e⁻ + InBr3 → InBr2 + Br⁻", "ωB97M-V": -0.13, "PBE0-D3(BJ)": -0.16, "r²SCAN-D4": -0.21, "B2GP-PLYP-D3(BJ)": -0.12, "CCSD(T)": -0.11}, {"member": "e⁻ + InBr2I → InBrI + Br⁻", "ωB97M-V": -0.15, "PBE0-D3(BJ)": -0.17, "r²SCAN-D4": -0.23, "B2GP-PLYP-D3(BJ)": -0.14, "CCSD(T)": -0.13}], "agreement": {"margin": 0.05, "all methods": {"on_each_member's_sign": {"agree": 2, "disagree": 0}, "on_each_pair's_order": {"agree": 0, "disagree": 0, "too_close_to_tell": 1}}, "PBE0-D3(BJ) against ωB97M-V": {"on_each_member's_sign": {"agree": 2, "disagree": 0}, "on_each_pair's_order": {"agree": 0, "disagree": 0, "too_close_to_tell": 1}, "mean_difference": -0.025, "mean_absolute_difference_as_percent_of_the_mean_size": 17.9, "mean_absolute_difference_in_changes_between_members_as_percent_of_their_mean_size": null}, "r²SCAN-D4 against ωB97M-V": {"on_each_member's_sign": {"agree": 2, "disagree": 0}, "on_each_pair's_order": {"agree": 0, "disagree": 0, "too_close_to_tell": 1}, "mean_difference": -0.08, "mean_absolute_difference_as_percent_of_the_mean_size": 57.1, "mean_absolute_difference_in_changes_between_members_as_percent_of_their_mean_size": null}, "B2GP-PLYP-D3(BJ) against ωB97M-V": {"on_each_member's_sign": {"agree": 2, "disagree": 0}, "on_each_pair's_order": {"agree": 0, "disagree": 0, "too_close_to_tell": 1}, "mean_difference": 0.01, "mean_absolute_difference_as_percent_of_the_mean_size": 7.1, "mean_absolute_difference_in_changes_between_members_as_percent_of_their_mean_size": null}, "CCSD(T) against ωB97M-V": {"on_each_member's_sign": {"agree": 2, "disagree": 0}, "on_each_pair's_order": {"agree": 0, "disagree": 0, "too_close_to_tell": 1}, "mean_difference": 0.02, "mean_absolute_difference_as_percent_of_the_mean_size": 14.3, "mean_absolute_difference_in_changes_between_members_as_percent_of_their_mean_size": null}}}, {"quantity": "the threshold at 0 K of dissociative ionisation, in eV", "methods_and_checks": ["A threshold is the least energy that an electron has to bring for the parts at rest, with no barrier or resonance calculated, and a negative one means that the step gives out energy. Single points in PySCF, in a triple-zeta basis with diffuse functions (quadruple zeta for CCSD(T)), on ωB97X-D3(BJ) structures, with a shared spin–orbit shift and, unless the value is vertical, zero-point energy. A member may never have been made. Each ion has the lowest form that any start reached. Other isomers weren't searched for, and may lie lower. The check that follows covers only the members that are marked as within it. On 16 measured thresholds of dissociative ionisation (of halomethanes, three hydrides and three carbonyls), ωB97M-V is off by a mean of 0.25 eV (2.1%), which passes the limit of 3% that was set beforehand, as do its trends."], "members": [{"member": "e⁻ + InBr3 → InBr2⁺ + Br + 2 e⁻", "ωB97M-V": 10.9, "PBE0-D3(BJ)": 10.94, "r²SCAN-D4": 11.05, "B2GP-PLYP-D3(BJ)": 10.92, "CCSD(T)": 10.96}, {"member": "e⁻ + InBr2I → InBrI⁺ + Br + 2 e⁻", "ωB97M-V": 10.67, "PBE0-D3(BJ)": 10.7, "r²SCAN-D4": 10.8, "B2GP-PLYP-D3(BJ)": 10.65, "CCSD(T)": 10.71}], "agreement": {"margin": 0.05, "all methods": {"on_each_member's_sign": {"agree": 2, "disagree": 0}, "on_each_pair's_order": {"agree": 1, "disagree": 0}}, "PBE0-D3(BJ) against ωB97M-V": {"on_each_member's_sign": {"agree": 2, "disagree": 0}, "on_each_pair's_order": {"agree": 1, "disagree": 0}, "mean_difference": 0.035, "mean_absolute_difference_as_percent_of_the_mean_size": 0.3, "mean_absolute_difference_in_changes_between_members_as_percent_of_their_mean_size": 4.3}, "r²SCAN-D4 against ωB97M-V": {"on_each_member's_sign": {"agree": 2, "disagree": 0}, "on_each_pair's_order": {"agree": 1, "disagree": 0}, "mean_difference": 0.14, "mean_absolute_difference_as_percent_of_the_mean_size": 1.3, "mean_absolute_difference_in_changes_between_members_as_percent_of_their_mean_size": 8.7}, "B2GP-PLYP-D3(BJ) against ωB97M-V": {"on_each_member's_sign": {"agree": 2, "disagree": 0}, "on_each_pair's_order": {"agree": 1, "disagree": 0}, "mean_difference": 0.0, "mean_absolute_difference_as_percent_of_the_mean_size": 0.2, "mean_absolute_difference_in_changes_between_members_as_percent_of_their_mean_size": 17.4}, "CCSD(T) against ωB97M-V": {"on_each_member's_sign": {"agree": 2, "disagree": 0}, "on_each_pair's_order": {"agree": 1, "disagree": 0}, "mean_difference": 0.05, "mean_absolute_difference_as_percent_of_the_mean_size": 0.5, "mean_absolute_difference_in_changes_between_members_as_percent_of_their_mean_size": 8.7}}}, {"quantity": "the threshold at 0 K of dissociative attachment, with the electron on what remains, in eV", "methods_and_checks": ["A threshold is the least energy that an electron has to bring for the parts at rest, with no barrier or resonance calculated, and a negative one means that the step gives out energy. Single points in PySCF, in a triple-zeta basis with diffuse functions (quadruple zeta for CCSD(T)), on ωB97X-D3(BJ) structures, with a shared spin–orbit shift and, unless the value is vertical, zero-point energy. A member may never have been made. Each ion has the lowest form that any start reached. Other isomers weren't searched for, and may lie lower. Thresholds of attachment aren't checked against measurements."], "members": [{"member": "e⁻ + InBr3 → InBr2⁻ + Br", "ωB97M-V": -0.2, "PBE0-D3(BJ)": -0.1, "r²SCAN-D4": -0.07, "B2GP-PLYP-D3(BJ)": -0.21, "CCSD(T)": -0.22}, {"member": "e⁻ + InBr2I → InBrI⁻ + Br", "ωB97M-V": -0.21, "PBE0-D3(BJ)": -0.11, "r²SCAN-D4": -0.08, "B2GP-PLYP-D3(BJ)": -0.2, "CCSD(T)": -0.21}], "agreement": {"margin": 0.05, "all methods": {"on_each_member's_sign": {"agree": 2, "disagree": 0}, "on_each_pair's_order": {"agree": 0, "disagree": 0, "too_close_to_tell": 1}}, "PBE0-D3(BJ) against ωB97M-V": {"on_each_member's_sign": {"agree": 2, "disagree": 0}, "on_each_pair's_order": {"agree": 0, "disagree": 0, "too_close_to_tell": 1}, "mean_difference": 0.1, "mean_absolute_difference_as_percent_of_the_mean_size": 48.8, "mean_absolute_difference_in_changes_between_members_as_percent_of_their_mean_size": null}, "r²SCAN-D4 against ωB97M-V": {"on_each_member's_sign": {"agree": 2, "disagree": 0}, "on_each_pair's_order": {"agree": 0, "disagree": 0, "too_close_to_tell": 1}, "mean_difference": 0.13, "mean_absolute_difference_as_percent_of_the_mean_size": 63.4, "mean_absolute_difference_in_changes_between_members_as_percent_of_their_mean_size": null}, "B2GP-PLYP-D3(BJ) against ωB97M-V": {"on_each_member's_sign": {"agree": 2, "disagree": 0}, "on_each_pair's_order": {"agree": 0, "disagree": 0, "too_close_to_tell": 1}, "mean_difference": 0.0, "mean_absolute_difference_as_percent_of_the_mean_size": 4.9, "mean_absolute_difference_in_changes_between_members_as_percent_of_their_mean_size": null}, "CCSD(T) against ωB97M-V": {"on_each_member's_sign": {"agree": 2, "disagree": 0}, "on_each_pair's_order": {"agree": 0, "disagree": 0, "too_close_to_tell": 1}, "mean_difference": -0.01, "mean_absolute_difference_as_percent_of_the_mean_size": 4.9, "mean_absolute_difference_in_changes_between_members_as_percent_of_their_mean_size": null}}}]}